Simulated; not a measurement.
{"formula": "Ni3Al", "space_group": "Pm-3m", "property": "lattice thermal conductivity", "of": {"temperature_K": 600}, "method": {"name": "the phonons' Boltzmann equation with three-phonon, four-phonon and isotope scattering but none by electrons or spins, and wave-like tunnelling between branches, on forces from r²SCAN", "program": "The DFT code, phono3py 4.13 and FourPhonon 1.3, with our own scripts for the force constants", "known_error": "In our test on six metals, against the lattice's part in published calculations that have the electrons' scattering, three came within 15% and three were about 2 to 4 times too high, and four carbides and nitrides that we checked for their high values were 4 to 9 times too high."}, "notes": ["The conductivity is a mean over directions, for the perfect lattice as it is at 0 K, whether or not that survives to this temperature.", "The force constants were fitted to the forces in 72 randomly displaced supercells, without the long-range forces of Born charges, which need a gap.", "The forces are those of its ferromagnetic order at 0 K. Heat that the spins carry is left out, and so is their scattering of phonons.", "In r²SCAN the crystal has no gap, or one of under 0.1 eV. Heat that electrons carry, which is most of a good metal's, is left out, and so is their scattering of phonons. In our test, InAs, InSb and black phosphorus, whose calculated gaps are under 0.1 eV, came within 13% of their measured conductivities. Cu, TiC and θ-TaN came within 15% of the lattice's part in published calculations that have that scattering, but W was 4 times as high. Al was about 2 to 3.5 times as high as published even without it.", "The strongest bonds set the cubic forces' share, which says little of a loosely held atom.", "The carriers' medians are weighted by the heat that each mode carries, and that of the free path needn't be the product of the other two. These medians follow whichever modes still carry the heat, so more scattering can raise them.", "Branches are counted from the lowest at each wavevector.", "The phonons' mesh has 3,375 wavevectors, and a listed mode's share of the heat is that of all its equivalent wavevectors together. The modes nearest Γ also stand for the longer waves that the mesh misses, so their shares, and those of the lowest frequencies, depend on the mesh.", "Tunnelling between branches is in the conductivity, and is left out of the shares of the heat and of the medians. Tunnelling isn't calculated again for any figure in grains, with one isotope or without four-phonon scattering.", "The grains' walls are taken to scatter every phonon.", "The heat capacity and the diffusivity too are the vibrations' alone.", "The supercells' electrons are smeared by 0.2 eV, which weakens any anomaly that comes from the Fermi surface.", "Wavevectors q are in the reciprocal axes of the conventional cell.", "The remaining notes are on the crystal's structure and ground state.", "r²SCAN can give a metal moments that are too large, or that the real one lacks, and can choose the wrong order."], "structure": {"cell": {"a": 3.526}, "sites": [["Ni", "3c", 0, 0.5, 0.5], ["Al", "1a", 0, 0, 0]], "relaxed_in": "r²SCAN", "starting_structure": "a calculated one from the Materials Project"}, "values": {"conductivity_W_per_m_K": 9.5, "isotopically_pure_conductivity_W_per_m_K": 9.7, "conductivity_in_100_nm_grains_W_per_m_K": 7.8, "lattice_thermal_diffusivity_mm2_per_s": 2.6, "isochoric_heat_capacity_MJ_per_m3_K": 3.68, "heat_carriers": {"median_free_path_nm": 10, "median_speed_km_per_s": 3.3, "median_lifetime_ps": 2.7, "percent_of_heat_capacity_that_carries_half_the_heat": 3.8}, "frequency_below_which_heat_is_carried_cm-1": {"50%": 122, "90%": 222}, "percent_of_heat_by_frequency_cm-1": {"0 to 50": 14, "50 to 75": 12, "75 to 100": 13, "100 to 125": 13, "125 to 150": 12, "150 to 175": 10, "175 to 200": 10, "200 to 225": 8, "225 to 250": 6, "over 250": 3}, "percent_of_heat_by_branch": {"1": 26, "2": 19, "3": 29, "4": 3, "5": 4, "6": 4, "7 to 12": 15}, "modes_that_carry_the_most_heat": [{"branch": 3, "at": "q = (1/15, 0, 0)", "equivalent_wavevectors": 6, "frequency_cm-1": 37, "speed_km_per_s": 5.9, "lifetime_ps": 46, "percent_of_heat": 5.3}, {"branch": 3, "at": "q = (1/15, 1/15, 0)", "equivalent_wavevectors": 12, "frequency_cm-1": 60, "speed_km_per_s": 6.6, "lifetime_ps": 11, "percent_of_heat": 2.8}, {"branch": 3, "at": "q = (2/15, 1/15, 0)", "equivalent_wavevectors": 24, "frequency_cm-1": 90, "speed_km_per_s": 6.1, "lifetime_ps": 6.4, "percent_of_heat": 2.2}, {"branch": 3, "at": "q = (2/15, 0, 0)", "equivalent_wavevectors": 6, "frequency_cm-1": 74, "speed_km_per_s": 5.7, "lifetime_ps": 24, "percent_of_heat": 1.8}, {"branch": 1, "at": "q = (2/15, 1/15, 0)", "equivalent_wavevectors": 24, "frequency_cm-1": 45, "speed_km_per_s": 4.2, "lifetime_ps": 11, "percent_of_heat": 1.8}, {"branch": 3, "at": "q = (2/15, 1/15, 1/15)", "equivalent_wavevectors": 24, "frequency_cm-1": 103, "speed_km_per_s": 6.3, "lifetime_ps": 4.5, "percent_of_heat": 1.6}, {"branch": 1, "at": "q = (1/15, 0, 0)", "equivalent_wavevectors": 6, "frequency_cm-1": 28, "speed_km_per_s": 4.3, "lifetime_ps": 20, "percent_of_heat": 1.3}, {"branch": 2, "at": "q = (1/15, 0, 0)", "equivalent_wavevectors": 6, "frequency_cm-1": 28, "speed_km_per_s": 4.3, "lifetime_ps": 20, "percent_of_heat": 1.3}], "heat_capacity_weighted_anharmonic_linewidth_percent_of_frequency": 2.2, "cubic_forces_at_classical_thermal_displacements_percent_of_harmonic": 21, "four_phonon_percent_of_heat_carrying_phonons_scattering": 14, "tunnelling_percent_of_conductivity": 3}, "ground_state": {"method": "r²SCAN", "program": "dft", "energy_above_hull_meV_per_atom": 0, "magnetic_order": "ferromagnetic"}, "notes_on_the_results": {"notes": ["The conductivity would be 20% higher without four-phonon scattering, and 3% lower in the relaxation-time approximation.", "Our own correction for the longest sound waves, which phono3py's mesh samples poorly, gives 6% of the conductivity.", "A separate calculation of its harmonic spectrum, by frozen waves, found no imaginary mode at its own wavevectors."]}, "run_times": {"this_property": ["Drawing of randomly displaced supercells: 1 s on 4 vCPUs (AMD EPYC).", "r²SCAN single point, 76 runs (spin-polarised): from 22 s (16 atoms, 4×4×4 k-mesh) to 6.6 min (32 atoms, 150 k-points) on 16 vCPUs, summing to 2.1 h.", "phono3py and FourPhonon, phonon Boltzmann transport with three-phonon scattering and randomly sampled four-phonon processes, after a fit of force constants to given forces (4 atoms, 3,375 three-phonon q-points): 98 s on 16 vCPUs (AMD EPYC).", "Together these used 35 vCPU-hours."]}}